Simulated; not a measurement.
{"formula": "Cu3VTe3S", "space_group": "R3m", "property": "Pockels effect", "method": {"name": "r²SCAN perturbation theory for χ⁽²⁾, the Raman tensors, the Born charges and the vibrations at Γ, in a clamped cell at 0 K and at low optical frequency", "program": "The DFT code, with our own scripts for combining those by Veithen, Gonze and Ghosez's formula", "known_error": "In our tests on three crystals whose gaps in r²SCAN are under 1.5 eV, CdSe's r was 0.9 times the measured one, GaAs's 1.4 times, and CuCl's had the wrong sign."}, "notes": ["r is in Voigt's notation, with x along a and z along c. Symmetry gives the entries that aren't listed, and all change sign in the inverted crystal.", "Each largest value is over all polarisations of the light and directions of the field. The field's sense, which isn't given, is the one that makes r positive, and its parts' signs follow that.", "A field E changes the refractive index n by −n³rE/2.", "Copper's filled 3d levels lie too high in r²SCAN, which often makes the gap far too narrow, so the electrons' response may be several times too large.", "The values leave out spin–orbit coupling.", "The remaining notes are on the crystal's structure and ground state.", "r²SCAN puts Cu's and Ag's filled d levels too high, so such a compound's gap is typically 0.6 to 1.1 eV too narrow, and can close."], "values": {"largest_r_pm_per_V": 1.16, "largest_n3r_pm_per_V": 33.0, "largest_n3r_over_the_permittivity_along_the_field_pm_per_V": 3.24, "of_the_largest_r": {"light_polarised": "along c", "field": "along c", "electrons_part_pm_per_V": 0.72, "ions_part_pm_per_V": 0.45, "clamped_permittivity_along_the_field": 9.58, "vibrations_that_give_most": [{"frequency_cm-1": 217, "part_pm_per_V": 0.4, "kinetic_energy": "40% on Te, 31% on V and 27% on S"}]}, "of_the_largest_n3r": {"light_polarised": "at θ = 82° from z and φ = −30° from x", "field": "at θ = 71° from z and φ = 150° from x", "refractive_index": 3.125, "r_pm_per_V": 1.08, "electrons_part_pm_per_V": 1.3, "ions_part_pm_per_V": -0.22, "vibrations_that_give_most": [{"frequency_cm-1": 112, "part_pm_per_V": -0.46, "kinetic_energy": "66% on Te and 29% on Cu"}, {"frequency_cm-1": 129, "part_pm_per_V": 0.34, "kinetic_energy": "62% on Te and 18% on Cu"}]}, "r_pm_per_V": {"r33": -1.16, "r22": -0.98, "r13": 0.38, "r51": -0.24}, "electrons_parts_pm_per_V": {"r33": -0.72, "r22": -1.42, "r13": -0.23, "r51": -0.26}, "ions_parts_pm_per_V": {"r33": -0.45, "r22": 0.44, "r13": 0.61, "r51": 0.02}, "refractive_indices_for_light_polarised": {"across c": 3.128, "along c": 2.977}}, "structure": {"cell": {"a": 8.055, "c": 10.308}, "sites": [["Cu", "9b", 0.1599, 0.8401, 0], ["V", "3a", 0, 0, 0.1677], ["Te", "9b", 0.1727, 0.8273, 0.2496], ["S", "3a", 0, 0, 0.9538]], "relaxed_in": "r²SCAN", "starting_structure": "a calculated one, made by putting other elements into a structure from the Materials Project or the Crystallography Open Database and relaxing it with the learned potential PET-OMat"}, "ground_state": {"method": "r²SCAN", "program": "dft", "energy_above_hull_meV_per_atom": 3, "magnetic_order": "none"}, "notes_on_the_results": {"notes": ["The electrons' response keeps r²SCAN's own gap, which is about 0.6 eV on its k-mesh, though a mesh can miss the band edges. The cell is clamped, as above its acoustic resonances, so the part that a piezoelectric strain adds is left out.", "The ratio of n³r to the clamped permittivity along the field is largest for about the same light and field as n³r. That permittivity is 10.2."]}, "run_times": {"this_property": ["r²SCAN DFPT Raman tensors and χ⁽²⁾ with their ground state (8 atoms, 4×4×4 k-mesh, 6×6×6 k-mesh for the density and further k-points of its own for the field's response): 90 s on 16 vCPUs (AMD EPYC).", "r²SCAN DFPT Γ-point phonons, permittivity and Born charges with their ground state (8 atoms, 112 k-points, 250-point k-mesh for the density and further k-points of its own for the field's response): 66 s on 16 vCPUs (AMD EPYC).", "Together these used 42 vCPU-minutes."]}}